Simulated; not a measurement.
{"reaction": "AlCl2(NH2) → AlCl2 + NH2", "what": "Loss of NH2 from amidodichloroaluminium as a radical, in the gas", "ligands": {"NH2": "amido"}, "about": "Each species is calculated as one uncharged molecule in vacuum, in its lowest form found, whatever its form in a real solid, liquid or vapour. Molecules are chosen to fill series, and some have never been made.", "series": ["Loss of NH2 from MCl2(NH2) as a radical, in the gas", "Loss of X from AlCl2X as a radical, in the gas", "Loss of NH2 from Al(NH2)Z2 as a radical, in the gas", "Loss of NH2 from Al(NH2)ₙCl₃₋ₙ as a radical, in the gas"], "method": {"program": "The DFT code, in Gaussian basis sets, with all electrons and scalar relativity (X2C).", "structures": "Shapes, conformers and spins were searched with the learned potential OrbMol-v2. The lowest few of each spin were then relaxed in PBE0-D3(BJ), which also gave the harmonic vibrations. That used x2c-TZVPPall on C and H, and the energies' basis on other atoms.", "energies": "Single points on those structures, each with a search for lower electronic states, in x2c-TZVPPall (quadruple zeta from K on) with added diffuse functions, and with no counterpoise correction. Open shells are unrestricted, and so is a singlet where that lowers it. Each species has the spin that is lowest in ωB97M-V, which is the main method. ωB97M(2) is a double hybrid.", "CCSD(T)": "On restricted Hartree–Fock orbitals, in x2c-TZVPPall, plus MP2's change on going to x2c-QZVPPall with added diffuse functions. Hf to Hg instead have cc-pwCVTZ-PP and cc-pwCVQZ-PP, with core potentials. The valence is correlated, with any shells just under it, and the rest is frozen. It isn't extrapolated to a complete basis.", "thermal_terms": "An ideal gas at 1 bar, of rigid rotors with PBE0-D3(BJ)'s unscaled harmonic vibrations. The entropy of modes under about 100 cm⁻¹ is damped by Grimme's formula. Only one conformer counts, so entropies and free energies of floppy molecules are rough. All the methods share these terms, and the spin–orbit shift.", "charges_and_bond_orders": "Intrinsic charges and spin populations come from the DFT code's own form of intrinsic atomic orbitals, and bond orders are Wiberg–Mayer indices in similar orbitals.", "spin_orbit_coupling": "Only degenerate radicals' first-order lowering is counted, from their PBE0 orbitals, or for a free atom from the DFT code's built-in PBE atom."}, "check_against_measurements": "This reaction counts as unchecked, as the check had too few cases like it. On 36 measured main-group bond enthalpies (nearly all to H, halogens or alkyls, and none of them to Ga or In), ωB97M-V is off by a mean of 10 kJ/mol (3.1%), and passes the marks that were set beforehand.", "check_of_the_search": "Of 139 random reactions that were searched again, with 2.5 times the effort and other random starts, 0 of 263 species and 2 of 32 saddles came out over 4 kJ/mol lower. The largest fall in a barrier was 41 kJ/mol (13%). The reaction enthalpies moved by a mean of 0.1 kJ/mol (0.04%). That leaves out 1 whose repeat hadn't ended.", "products_less_reactants": {"enthalpy_at_298_K_kJ_per_mol": {"ωB97M-V": 454.7, "PBE0-D3(BJ)": 428.6, "r²SCAN-D4": 424.3, "ωB97M(2)": 450.9, "CCSD(T)": 448.4}, "agreement": "The 5 values agree on its sign. They span 30 kJ/mol, or 7% of ωB97M-V's.", "its_parts_kJ_per_mol": {"ωB97M-V electronic energy": 469.1, "spin–orbit shift": 0.0, "PBE0-D3(BJ) zero-point energy": -19.1, "heating to 298 K": 4.8}, "PBE0-D3(BJ)_entropy_at_298_K_J_per_mol_K": 162, "ωB97M-V_Gibbs_energy_at_1_bar_kJ_per_mol": {"298 K": 406, "500 K": 374, "700 K": 342}, "D3(BJ)_dispersion's_part_of_PBE0's_value_kJ_per_mol": 4.2}, "the_broken_bond_in_PBE0-D3(BJ)": {"ligand": "NH2", "distances_Å": {"Al–N": 1.746}, "bond_order": 0.94, "relaxed_force_constant_N_per_m": 431, "ligand's_intrinsic_charge_e": -0.39, "ligand's_Bader_charge_e": -0.78, "electronic_energy_to_part_the_unrelaxed_fragments_kJ_per_mol": 447, "their_relaxation_afterwards_kJ_per_mol": {"the rest": -1, "the ligand": -4}}, "ceilings_on_the_rate": {"method": "A rough ceiling, as no path was searched: the equilibrium constant, times the rate at which the two products would rejoin if every collision of hard spheres 5 Å across did so, and at most kT/h. A barrier to rejoining, a change of spin or the need to line up makes the real rate lower, perhaps by powers of ten. It's the forward rate alone, in the high-pressure limit, so a small molecule at a reactor's pressure can be far slower, and a surface far faster. The rates aren't checked against measurements, and an error of 10 kJ/mol changes one 8-fold at 300 °C. The methods share their entropies, whose error can be tenfold too, and isn't in the spread.", "200 °C": {"log10_of_the_rate_per_s": {"ωB97M-V": -31.7, "PBE0-D3(BJ)": -28.9, "r²SCAN-D4": -28.4, "ωB97M(2)": -31.3, "CCSD(T)": -31.1}, "spread_across_methods_in_powers_of_ten": 3.4, "in_ωB97M-V": {"set_by": "the products' parting", "ΔH_kJ_per_mol": 454, "log10_of_the_prefactor_of_exp(−ΔH/RT)_per_s": 18.4}}, "300 °C": {"log10_of_the_rate_per_s": {"ωB97M-V": -23.0, "PBE0-D3(BJ)": -20.7, "r²SCAN-D4": -20.3, "ωB97M(2)": -22.7, "CCSD(T)": -22.5}, "spread_across_methods_in_powers_of_ten": 2.8, "in_ωB97M-V": {"set_by": "the products' parting", "ΔH_kJ_per_mol": 453, "log10_of_the_prefactor_of_exp(−ΔH/RT)_per_s": 18.2}}, "400 °C": {"log10_of_the_rate_per_s": {"ωB97M-V": -17.0, "PBE0-D3(BJ)": -14.9, "r²SCAN-D4": -14.6, "ωB97M(2)": -16.7, "CCSD(T)": -16.5}, "spread_across_methods_in_powers_of_ten": 2.4, "in_ωB97M-V": {"set_by": "the products' parting", "ΔH_kJ_per_mol": 452, "log10_of_the_prefactor_of_exp(−ΔH/RT)_per_s": 18.1}}}, "species": [{"species": "AlCl2(NH2)", "name": "amidodichloroaluminium", "formula": "H2AlCl2N", "spin": "singlet", "starts_relaxed": {"by the learned potential": 24, "by DFT, until clearly higher": 3}, "in_PBE0-D3(BJ)": {"bonds_to_the_centre": [{"ligand": "Cl", "count": 2, "distances_Å": {"Al–Cl": 2.081}, "bond_order": 0.94, "relaxed_force_constant_N_per_m": 270, "ligand's_intrinsic_charge_e": -0.37}, {"ligand": "NH2", "count": 1, "distances_Å": {"Al–N": 1.746}, "bond_order": 0.94, "relaxed_force_constant_N_per_m": 431, "ligand's_intrinsic_charge_e": -0.39}], "angles_degrees": {"Cl–Al–Cl": [120], "Cl–Al–N": [120]}, "centre's_charge_e": {"intrinsic": 1.13, "Bader": 2.42}, "dipole_moment_D": 2.25, "highest_filled_level_eV": -8.08, "orbital_gap_eV": 7.06, "zero_point_energy_kJ_per_mol": 76.6, "entropy_at_298_K_J_per_mol_K": 323, "strongest_harmonic_infrared_bands_[cm⁻¹,km/mol]": [[393, 144], [579, 68], [711, 183], [871, 128], [1558, 55]], "atoms_Å": "Al 0.000 0.000 0.000; Cl -0.448 1.103 -1.706; Cl 1.855 -0.925 0.185; N -1.181 -0.150 1.277; H -2.096 0.267 1.260; H -1.037 -0.666 2.128"}}, {"species": "AlCl2", "name": "aluminium dichloride", "formula": "AlCl2", "spin": "doublet", "⟨S²⟩_in_ωB97M-V": 0.751, "starts_relaxed": {"by the learned potential": 8, "by DFT, until clearly higher": 3}, "in_PBE0-D3(BJ)": {"bonds_to_the_centre": [{"ligand": "Cl", "count": 2, "distances_Å": {"Al–Cl": 2.101}, "bond_order": 1.0, "relaxed_force_constant_N_per_m": 241, "ligand's_intrinsic_charge_e": -0.36}], "angles_degrees": {"Cl–Al–Cl": [119]}, "centre's_charge_e": {"intrinsic": 0.72, "Bader": 1.63}, "centre's_intrinsic_spin_population": 0.83, "dipole_moment_D": 1.49, "highest_filled_level_eV": -6.72, "orbital_gap_eV": 3.38, "zero_point_energy_kJ_per_mol": 7.0, "entropy_at_298_K_J_per_mol_K": 290, "strongest_harmonic_infrared_bands_[cm⁻¹,km/mol]": [[144, 7], [456, 46], [571, 169]], "atoms_Å": "Al 0.000 0.000 0.000; Cl 0.997 0.455 -1.792; Cl 0.917 -1.303 1.369"}}, {"species": "NH2", "name": "aminyl radical", "formula": "H2N", "smiles": "[NH2]", "spin": "doublet", "⟨S²⟩_in_ωB97M-V": 0.753}], "run_times": ["search over shapes, conformers and spins, with the learned potential OrbMol-v2, 3 runs (3 to 6 atoms): 9 to 26 s each on 4 vCPUs (AMD EPYC).", "PBE0-D3(BJ) relaxations and vibrations, in the DFT code, 3 runs (3 to 6 atoms): 11 to 92 s each on 4 vCPUs (AMD EPYC).", "single points in four functionals, with PBE0's charges and bond orders, in the DFT code, 3 runs (3 to 6 atoms): 10 to 37 s each on 4 vCPUs (AMD EPYC).", "CCSD(T) in a triple-zeta basis, and MP2 in a quadruple-zeta one, in the DFT code (6 atoms): 8 s on 8 vCPUs (AMD EPYC).", "CCSD(T) in a triple-zeta basis, and MP2 in a quadruple-zeta one, in the DFT code, 2 runs (3 atoms): 6 to 8 s each on 4 vCPUs (AMD EPYC).", "PBE0-D3(BJ) single points of the two unrelaxed fragments, in the DFT code (3 atoms): 7 s on 4 vCPUs (AMD EPYC)."]}